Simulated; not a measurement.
{"formula": "NaInSn2Br6", "space_group": "P1", "property": "relaxed structure and formation energy", "method": {"name": "r²SCAN+rVV10", "program": "dft"}, "notes": ["The values with spin–orbit coupling rest on a further run, with no atom moved. All the others leave it out.", "The hull is built from a list of measured and predicted phases of these elements, in the same method. Most of those were relaxed by a learned potential and then loosely by DFT, which in a few left the potential's cell as it was.", "A label such as Sn1 counts that element's sites, in the structure's order.", "The formation energy is relative to bcc Na, fcc In, grey Sn and solid Br₂.", "Our list of phases has no other structure of this formula, so none was compared.", "The gap of a halide in r²SCAN+rVV10 is typically 25 to 35% too narrow, by our tests."], "caution": "Some of these results are doubtful; see the notes after them.", "structure": {"cell": {"a": 6.966, "b": 8.202, "c": 7.146, "alpha": 67.89, "beta": 66.8, "gamma": 68.21}, "sites": [["Na", "1a", 0, 0, 0], ["In", "1a", 0.5668, 0.509, 0.4239], ["Sn", "1a", 0.3346, 0.285, 0.0817], ["Sn", "1a", 0.816, 0.8052, 0.6329], ["Br", "1a", 0.1613, 0.7141, 0.778], ["Br", "1a", 0.0856, 0.6337, 0.3357], ["Br", "1a", 0.341, 0.1879, 0.754], ["Br", "1a", 0.5712, 0.9388, 0.2216], ["Br", "1a", 0.7209, 0.3819, 0.8468], ["Br", "1a", 0.9314, 0.1207, 0.3714]], "relaxed_in": "r²SCAN+rVV10", "before_relaxation": {"source": "a calculated one from the Alexandria database", "space_group": "P1", "cell": {"a": 7.646, "b": 7.939, "c": 8.127, "alpha": 62.97, "beta": 63.09, "gamma": 62.01}, "sites": [["Na", "1a", 0, 0, 0], ["In", "1a", 0.5234, 0.5102, 0.4673], ["Sn", "1a", 0.3304, 0.2955, 0.0707], ["Sn", "1a", 0.8259, 0.8086, 0.5847], ["Br", "1a", 0.0945, 0.7076, 0.7976], ["Br", "1a", 0.1431, 0.6026, 0.3191], ["Br", "1a", 0.3993, 0.1008, 0.8183], ["Br", "1a", 0.583, 0.9494, 0.2887], ["Br", "1a", 0.7033, 0.3974, 0.8251], ["Br", "1a", 0.9478, 0.1483, 0.3204]]}}, "values": {"formation_energy_eV_per_atom": -0.963, "energy_above_hull_meV_per_atom": 49, "cohesive_energy_eV_per_atom": 2.92, "band_gap_eV": 2.7, "gap_is_direct": false, "least_direct_gap_eV": 2.8, "density_g_per_cm3": 4.23, "volume_Å3_per_atom": 33.55, "magnetic_order": "none", "formation_energy_with_spin_orbit_eV_per_atom": -0.954, "band_gap_with_spin_orbit_eV": 2.64, "least_direct_gap_with_spin_orbit_eV": 2.73, "dimensions_of_bonding": 3, "is_polar": true, "nearest_neighbours_Å": {"Sn–Br": 2.68, "Na–Br": 2.91, "In–Br": 3.23}, "neighbours": {"Na": "6 Br at 2.91 to 3.08 Å", "In": "7 Br (6 at 3.23 to 3.36 and 1 at 3.87 Å) [1 more Br at 4.26 Å]", "Sn1": "6 Br (3 at 2.72 to 2.78 and 3 at 3.18 to 3.50 Å)", "Sn2": "4 Br (3 at 2.68 to 2.75 and 1 at 3.43 Å) [SnBr₃ trigonal pyramid; 2 more Br at 3.59 to 3.69 Å]", "Br1, Br5 and Br6": "2 Sn (1 at 2.73 to 2.78 and 1 at 3.18 to 3.43 Å), 1 Na at 2.95 to 3.06 Å and 1 In at 3.27 to 3.35 Å", "Br2": "1 Sn at 2.68 Å, 1 Na at 3.08 Å and 2 In at 3.36 and 3.87 Å", "Br3 and Br4": "1 Sn at 2.72 to 2.73 Å, 1 Na at 2.91 Å and 1 In at 3.23 to 3.27 Å"}, "lowest_mixture_of_other_formulas": [{"formula": "InBr3", "space_group": "C2/m", "share_of_atoms": 0.4, "formation_energy_eV_per_atom": -1.007, "structure_is_from": "the Materials Project"}, {"formula": "SnBr2", "space_group": "Pnma", "share_of_atoms": 0.3, "formation_energy_eV_per_atom": -0.832, "structure_is_from": "the Materials Project"}, {"formula": "NaBr", "space_group": "Fm-3m", "share_of_atoms": 0.2, "formation_energy_eV_per_atom": -1.8, "structure_is_from": "the Materials Project"}, {"formula": "Sn", "share_of_atoms": 0.1}], "energy_above_that_mixture_meV_per_atom": 49}, "notes_on_the_results": {"notes": ["DFT reaches this structure both by itself and after a learned potential has taken the relaxation's first steps. No distortion of lower symmetry was looked for, except any that an order of spins or orbitals brings, so the crystal may be unstable against one.", "The crystal's relaxation moved far from the starting structure.", "Through its 6 Br, Na shares edges with 1 In and 4 Sn, and corners with 5 In and 2 Sn. Through its 7 Br, In shares a face with 1 Sn, edges with 1 Na and 3 Sn, and corners with 5 Na, 2 In and 3 Sn. Through its 6 Br, Sn1 shares a face with 1 In, edges with 3 Na and 1 In, and corners with 2 In and 4 Sn (Sn–Br–Sn 121 to 158°). Through its 4 Br, Sn2 shares edges with 1 Na and 2 In, and corners with 2 Na, 1 In and 4 Sn (Sn–Br–Sn 121 to 158°).", "No moments survive from a start with parallel spins.", "The band gap is indirect, from a point near k = (0.4, 0.32, 0.69) to the zone-boundary point k = (0.5, 0, 0.5). The least direct gap lies at the zone-boundary point k = (0.5, 0, 0.5). Here k is in the reciprocal axes of the conventional cell."], "on_the_method": {"known_error": "On compounds with a large volume per atom in our tests, it missed measured formation enthalpies by 0.06 eV per atom and volumes by 1.7% on average. Its competing phases and elements may have used any of our builds. Put on one zero, their energies agreed within 0.13 meV per atom in nine of ten, but about one magnetic run in fifty ended in another state."}}, "run_times": {"relaxation_and_ground_state": ["The learned potential PET-MAD, first guess at the structure, which DFT may not use (10 atoms): 12 s on 4 vCPUs (AMD EPYC).", "r²SCAN+rVV10 single point, 2 runs (10 atoms, spin-polarised): 10 s (36 k-points) and 17 s (3×3×3 k-mesh) on 16 vCPUs (Intel Xeon).", "r²SCAN+rVV10 single point (10 atoms, 3×3×3 k-mesh): 10 s on 4 vCPUs (Intel Xeon).", "r²SCAN+rVV10 relaxation, 5 runs (10 atoms): from 11 s (3×3×3 k-mesh, 5 steps) to 41 s (36 k-points, 13 steps) on 16 vCPUs (Intel Xeon), summing to 1.7 min.", "r²SCAN+rVV10 single point with band energies, 2 runs (10 atoms, 36 k-points): 8 s (bands at 126 k-points) and 10 s (bands at 46 k-points) on 16 vCPUs.", "r²SCAN+rVV10 single point with band energies, 2 runs (10 atoms, 36 k-points, bands at 15 k-points): 18 to 19 s each on 4 vCPUs (Intel Xeon).", "r²SCAN+rVV10+SOC single point with band energies (10 atoms, 3×3×3 k-mesh, bands at 14 k-points): 17 s on 16 vCPUs (Intel Xeon).", "Together these used 48 vCPU-minutes."]}}